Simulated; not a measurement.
{"series": "Guests making the same hops into vacancies of amorphous Ta₄N₅, in which only the guest changes", "guest": "Au", "host": "amorphous Ta₄N₅", "what": "One Au atom on a site of Ta, hopping into a vacancy of that site's element beside it. A real glass needn't diffuse by vacancies, which can close up, above all when it's warm.", "method": "Plane-wave PAW DFT in our DFT code, in neutral cells at the host's own lattice, with a Gaussian smearing of 0.1 eV and no vibrational terms. r²SCAN relaxed the atoms to about 0.025 eV/Å, and ran climbing-image elastic bands to 0.06, at the one k-point (¼, ¼, ¼) and without the program's default test that a top has only one unstable direction. Its energies are single points with a search for lower electronic states, on a shifted 2×2×2 mesh, with a smooth cutoff centred on 510 eV, and are extrapolated to no smearing. PBEsol and RPBE have the same structures, scaled to the host's volume in that functional, with no relaxation or search of their own, so a very low barrier can come out negative. They start from r²SCAN's state, or for a foreign guest from V to Ni afresh, with a moment on it.", "search": "The learned potential PET-MAD-S 1.6 tried 24 random vacancies, each with up to three of its nearest like atoms. 24 stayed open at both ends of a hop with a barrier, and each took its easiest such hop. r²SCAN ran 12 of them for the host's own atom, and these are among those that it confirmed. So they aren't a fair sample of all its sites, and probably favour that atom over a guest. A guest starts from that atom's band. The potential also relaxed three bowed paths for it, and r²SCAN ran the lowest that went another way, if that was about as low. Other neighbours' hops, and the vacancy's way back round the guest, weren't tried.", "definitions": "The substitution energy is that of exchanging a host atom for the guest, with both elements as reservoirs. It and the binding count from any lower state to which the host relaxed once its atom was put back (host_settled_by_eV). A vacancy's formation energy is against its own element too. The binding is positive where the guest makes the vacancy cheaper to form. The barrier is the path's top over its start. The activation over the host's own atom is the guest's barrier, less that atom's on the same hop and less the binding. An element's reference is its crystal, relaxed in each functional: face-centred cubic Au; body-centred cubic Ta. A rate is (kT/h) exp(−barrier/kT), with that prefactor assumed, for a guest that is already at the start. It ignores the hop back, and so is no rate of diffusion. Neighbours lie within 0.45 Å of the sum of the two covalent radii. Charges and volumes are Bader's, and are null where the program warned of unstable basins at or beside the guest, and for Be, whose charges proved erratic. Moments are Hirshfeld's, and in a host that is otherwise no magnet a small one on the cell alone may be an artefact. atoms_near lists those within 3.6 Å of the guest, by their x, y and z from it in Å. band is at the one k-point, and gives each image's distance of the guest from its start in Å, and its energy in eV. Of the other bands, an unfinished one was usually stopped as too high, so its top is no saddle, and one to no well ends under 0.05 eV below its top. band's_warnings are the program's own codes. estimated_change_at_a_relaxed_volume_eV comes from the pressures and the bulk modulus, and isn't included in any value.", "lab_check": "This sort of host hasn't been checked. In metallic glasses, changes between guests in the main method's mean activation over the host's own atom missed those in measured activation energies of diffusion by 105% of their size.", "known_errors": "Sites differ, and one guest's barriers in one host scatter by a median 60% of their mean. A missed path leaves a barrier too high. Twice as many bowed paths from another seed moved 48 barriers by a mean of 0.000 eV (0.0% of their mean size). Going from the one k-point to the mesh moved 1309 barriers of voids and vacancies by a mean of 0.05 eV (5% of their mean size), and a 3×3×3 mesh then moved 16 voids' barriers by a mean of 0.02 eV (1% of their mean size). VASP's r²SCAN, on the same structures, differed from 23 barriers by a mean of 0.005 eV (0.5% of their mean size). The test of a top's order left 13 voids' barriers unchanged, 12 of them in metallic glasses. Three more, in trial cells of nitrides, gave no comparison, as the repeat found a lower start. No larger cell was tried.", "the_host": {"cells": "3 periodic cells with no surface, chosen from four or five for a low energy and no strong Bragg peak, though so small a cell can be partly ordered or demixed. Learned potentials quenched them from the melt (NEP89, under 1 GPa, at about 600 K/ps), with springs to keep hot anions from pairing. The learned PET-MAD-S 1.6 annealed each briefly and kept whichever of 330 or more local disturbances, swaps of unlike atoms among them, lowered it, and r²SCAN relaxed it to about zero stress. Such a glass can still settle further, and a deposited film can be more porous, less pure or crystalline.", "atoms_in_a_cell": {"N": 65, "Ta": 52}, "in_r²SCAN_without_spin": {"density_g_cm3": 12.26, "one_cell's_rough_bulk_modulus_GPa": 240, "states_at_the_Fermi_level_per_eV_and_atom": 0.22, "mean_Bader_charges_e": {"N": -1.66, "Ta": 2.08}}}, "over_the_hops": {"on_Ta_sites": {"substitution_energy_eV": {"count": 4, "mean": {"r²SCAN": 2.84, "PBEsol": 3.18, "RPBE": 2.68}, "r²SCAN's_range": [2.1, 3.79], "r²SCAN's_standard_error": 0.39, "methods'_agreement_beyond_0.05_eV": {"on_each_member's_sign": {"agree": 4, "disagree": 0}, "on_each_pair's_order": {"agree": 6, "disagree": 0}}}, "binding_to_the_vacancy_eV": null, "barrier_eV": {"count": 1, "mean": {"r²SCAN": 1.01, "PBEsol": 0.91, "RPBE": 0.84}, "methods'_agreement_beyond_0.05_eV": {"on_each_member's_sign": {"agree": 1, "disagree": 0}}}, "activation_over_the_host's_own_atom_eV": null}}, "hops": [{"hop": 1, "cell": 1, "between_sites_of": "Ta", "no_barrier": "From both sites the guest relaxed to within 1 Å of one place, so it makes no hop between them.", "left_the_site": "With no vacancy beside it, the guest slid 1.7 Å off the site.", "no_binding": "The guest's places with and without the vacancy are 2.8 Å apart, so the difference between two sites would count as binding.", "doubts": ["At the start, the guest lies over 1 Å from its place in the hop of the host's own atom."], "substitution_energy_eV": {"r²SCAN": 3.79, "PBEsol": 4.48, "RPBE": 3.63}, "barrier_of_the_host's_own_atom_eV": {"r²SCAN": 1.34, "PBEsol": 1.49, "RPBE": 1.34}, "vacancy's_formation_energy_with_no_guest_eV": {"PBEsol": 1.95, "RPBE": 0.97}, "in_r²SCAN": {"with_no_vacancy": {"distance_from_the_site_Å": 1.7, "neighbours": {"N": {"count": 2, "shortest_Å": 2.15, "mean_Å": 2.28}, "Ta": {"count": 6, "shortest_Å": 2.61, "mean_Å": 2.91}}, "charge_e": -0.31, "volume_Å³": 19.7, "moment_μB": 0.0}, "at_the_start": {"neighbours": {"N": {"count": 2, "shortest_Å": 1.98, "mean_Å": 2.02}, "Ta": {"count": 5, "shortest_Å": 2.83, "mean_Å": 3.17}}, "charge_e": 0.29, "volume_Å³": 20.3, "moment_μB": 0.0, "atoms_near": "N -0.28 1.48 -1.27; N 0.54 -1.55 1.25; N 0.42 -2.22 -1.49; N 1.69 1.61 1.41; Ta 1.51 -0.07 2.40; Ta -1.26 -1.58 2.22; N -2.61 -1.73 -0.17; N -2.56 -0.19 2.00; N -1.35 2.75 1.09; Ta 1.70 -2.78 0.05; Ta -1.49 1.46 2.56; N -0.22 -0.23 3.39; N 2.80 1.48 -1.45; Ta -1.11 -3.25 -0.60; N -2.02 -0.41 -2.87; N 3.04 -1.54 -1.02; Ta -1.79 2.84 -1.19; N -3.21 1.46 -0.54; Ta 1.13 2.87 -1.80"}}}, {"hop": 2, "cell": 1, "between_sites_of": "Ta", "no_barrier": "From both sites the guest relaxed to within 1 Å of one place, so it makes no hop between them.", "no_binding": "The guest's places with and without the vacancy are 1.4 Å apart, so the difference between two sites might count as binding.", "doubts": ["At the start, the guest lies over 1 Å from its place in the hop of the host's own atom."], "substitution_energy_eV": {"r²SCAN": 2.34, "PBEsol": 2.7, "RPBE": 2.19}, "barrier_of_the_host's_own_atom_eV": {"r²SCAN": 0.24, "PBEsol": 0.23, "RPBE": 0.36}, "vacancy's_formation_energy_with_no_guest_eV": {"r²SCAN": 3.36, "PBEsol": 3.97, "RPBE": 2.84}, "host_settled_by_eV": {"r²SCAN": 0.04}, "in_r²SCAN": {"with_no_vacancy": {"distance_from_the_site_Å": 0.8, "neighbours": {"N": {"count": 2, "shortest_Å": 2.18, "mean_Å": 2.32}, "Ta": {"count": 7, "shortest_Å": 2.57, "mean_Å": 2.99}}, "charge_e": -0.52, "volume_Å³": 20.9, "moment_μB": 0.0}, "at_the_start": {"neighbours": {"N": {"count": 3, "shortest_Å": 2.06, "mean_Å": 2.17}, "Ta": {"count": 4, "shortest_Å": 2.77, "mean_Å": 3.13}}, "charge_e": 0.29, "volume_Å³": 21.1, "moment_μB": 0.0, "atoms_near": "N -1.98 -0.42 -0.43; N 1.78 0.76 0.78; N 0.86 -2.06 -0.78; N -0.16 -0.74 2.52; Ta -2.19 1.64 -0.37; Ta 1.19 0.69 2.75; N -0.80 0.45 -3.07; Ta -1.90 -1.09 -2.38; Ta 2.33 -1.75 -1.85; N 1.85 2.56 -1.42; Ta 1.10 1.49 -3.06; N -0.44 1.83 3.06"}}}, {"hop": 3, "cell": 3, "between_sites_of": "Ta", "no_barrier": "From both sites the guest relaxed to within 1 Å of one place, so it makes no hop between them.", "left_the_site": "With no vacancy beside it, the guest slid 1.5 Å off the site.", "no_binding": "The guest's places with and without the vacancy are 1.4 Å apart, so the difference between two sites might count as binding.", "doubts": ["Some of these results are doubtful; see the notes after them."], "substitution_energy_eV": {"r²SCAN": 3.13, "PBEsol": 3.25, "RPBE": 2.9}, "barrier_of_the_host's_own_atom_eV": {"r²SCAN": 0.69, "PBEsol": 0.67, "RPBE": 0.8}, "vacancy's_formation_energy_with_no_guest_eV": {"r²SCAN": 1.88, "PBEsol": 2.37, "RPBE": 1.44}, "in_r²SCAN": {"with_no_vacancy": {"distance_from_the_site_Å": 1.5, "neighbours": {"N": {"count": 2, "shortest_Å": 2.17, "mean_Å": 2.24}, "Ta": {"count": 6, "shortest_Å": 2.72, "mean_Å": 2.99}}, "charge_e": -0.25, "volume_Å³": 21.3, "moment_μB": 0.0}, "at_the_start": {"neighbours": {"N": {"count": 2, "shortest_Å": 2.17, "mean_Å": 2.25}, "Ta": {"count": 6, "shortest_Å": 2.81, "mean_Å": 3.09}}, "charge_e": -0.05, "volume_Å³": 21.4, "moment_μB": 0.0, "atoms_near": "N 0.19 1.16 1.83; N 1.71 0.67 -1.44; N -0.71 -2.42 0.59; Ta -2.23 -1.32 1.08; N -1.50 1.87 -1.49; Ta 0.07 1.07 -2.64; Ta -2.60 1.31 0.13; N 1.54 -1.18 2.25; Ta 2.15 -1.25 -1.93; Ta 2.13 2.47 -0.66; N 0.42 -1.10 -3.12; N -2.52 0.52 2.16; Ta 0.58 -2.76 2.07; N 2.94 1.75 0.86; Ta 0.74 0.02 3.45"}}, "notes_on_the_results": {"doubts": ["At the start, a host atom lies over 1 Å from its place in the hop of the host's own atom."]}}, {"hop": 4, "cell": 3, "between_sites_of": "Ta", "left_the_site": "With no vacancy beside it, the guest slid 1.3 Å off the site.", "no_binding": "The guest's places with and without the vacancy are 1.2 Å apart, so the difference between two sites might count as binding.", "doubts": ["Some of these results are doubtful; see the notes after them."], "barrier_eV": {"r²SCAN": 1.01, "PBEsol": 0.91, "RPBE": 0.84}, "end_over_start_eV": {"r²SCAN": -1.33, "PBEsol": -1.31, "RPBE": -1.26}, "substitution_energy_eV": {"r²SCAN": 2.1, "PBEsol": 2.28, "RPBE": 1.97}, "barrier_of_the_host's_own_atom_eV": {"r²SCAN": 1.38, "PBEsol": 1.4, "RPBE": 1.28}, "vacancy's_formation_energy_with_no_guest_eV": {"r²SCAN": 1.38, "PBEsol": 1.85, "RPBE": 1.02}, "log10_of_the_hop's_rate_per_s": {"100 °C": {"r²SCAN": -0.7, "PBEsol": 0.6, "RPBE": 1.6, "spread": 2.3}, "400 °C": {"r²SCAN": 5.6, "PBEsol": 6.3, "RPBE": 6.9, "spread": 1.3}}, "in_r²SCAN": {"with_no_vacancy": {"distance_from_the_site_Å": 1.3, "neighbours": {"N": {"count": 2, "shortest_Å": 2.03, "mean_Å": 2.07}, "Ta": {"count": 5, "shortest_Å": 2.73, "mean_Å": 3.07}}, "charge_e": 0.21, "volume_Å³": 20.9, "moment_μB": 0.0}, "at_the_start": {"neighbours": {"N": {"count": 4, "shortest_Å": 2.13, "mean_Å": 2.34}, "Ta": {"count": 5, "shortest_Å": 2.7, "mean_Å": 2.91}}, "charge_e": 0.22, "volume_Å³": 18.2, "moment_μB": 0.0, "atoms_near": "N -2.02 0.33 -0.61; N 1.98 -0.22 1.00; N 0.95 -0.61 -2.23; N 1.69 1.74 -0.63; N -0.12 -1.89 1.92; Ta -1.06 -0.50 -2.43; Ta -2.18 1.13 1.23; N -0.61 0.63 2.60; Ta -1.23 -2.58 0.36; Ta 2.76 0.00 -1.16; N 0.32 -3.06 -0.82; Ta 1.23 -0.23 2.99; N -1.22 2.99 1.33; N -2.40 -2.19 -1.34; Ta 2.83 1.73 1.20"}, "at_the_top": {"neighbours": {"N": {"count": 4, "shortest_Å": 2.02, "mean_Å": 2.25}, "Ta": {"count": 5, "shortest_Å": 2.66, "mean_Å": 2.94}}, "charge_e": 0.33, "volume_Å³": 17.8, "moment_μB": 0.0, "atoms_near": "N 1.51 0.89 1.00; N -0.90 -1.03 1.68; N -0.58 -1.92 -1.17; N 0.22 0.49 -2.41; Ta -2.27 -1.38 0.15; Ta 2.12 1.12 -1.32; N -2.70 0.92 -0.60; N -1.15 1.62 2.29; N 1.04 2.77 -0.76; N 2.46 -0.91 -1.58; Ta -1.76 0.38 -2.49; Ta 0.85 -1.60 -2.53; Ta 0.67 0.89 2.91"}, "moving_most_across_the_top": "the guest", "at_the_end": {"neighbours": {"N": {"count": 2, "shortest_Å": 2.02, "mean_Å": 2.04}, "Ta": {"count": 7, "shortest_Å": 2.84, "mean_Å": 3.17}}, "charge_e": 0.2, "volume_Å³": 19.7, "moment_μB": 0.0}, "jump_Å": 4.05, "neighbours_left_behind": 8, "other_atoms_that_moved_over_1_Å": [], "band": [[0.0, 0.0], [0.2, 0.19], [0.8, 0.74], [1.2, 0.92], [1.9, 0.55], [2.8, 0.29], [3.5, -0.77], [4.0, -1.38]], "other_bands'_tops_eV": ["0.92"], "moved_with_spin": false, "rise_in_the_cell's_pressure_from_start_to_top_GPa": 1.1, "estimated_change_at_a_relaxed_volume_eV": {"barrier": -0.07}}, "notes_on_the_results": {"doubts": ["At the end, the guest lies over 1 Å from its place in the hop of the host's own atom."]}}], "run_times": ["r²SCAN relaxations and elastic bands in our DFT code, for a hop into a vacancy, 8 runs (116 atoms): 21 to 61 s each on one H200.", "searches for lower electronic states, and single points in r²SCAN, PBEsol and RPBE, in our DFT code, 14 runs (116 to 117 atoms): 40 to 170 s each on one H200.", "a search for paths on the learned potential PET-MAD-S 1.6, 4 runs (116 atoms): 45 to 837 s each on 4 vCPUs (AMD EPYC).", "r²SCAN relaxations in our DFT code, of a guest on the host's site, 4 runs (117 atoms): 335 to 805 s each on 8 vCPUs (AMD EPYC, Intel Xeon).", "r²SCAN relaxation of an element's crystal in our DFT code, 2 runs (1 atoms): 7 to 11 s each on 8 vCPUs (AMD EPYC).", "PBEsol relaxation of an element's crystal in our DFT code, 2 runs (1 atoms): 7 to 8 s each on 8 vCPUs (AMD EPYC).", "RPBE relaxation of an element's crystal in our DFT code, 2 runs (1 atoms): 7 to 9 s each on 8 vCPUs (AMD EPYC).", "searches for lower electronic states, and single points in r²SCAN, PBEsol and RPBE, in our DFT code, 2 runs (117 atoms): 46 to 49 s each on one H100."]}